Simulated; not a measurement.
{"formula": "Ba2TmRuO6", "space_group": "Fm-3m", "property": "refractive index and optical absorption", "method": {"name": "r²SCAN by independent particles, moved to HSE06's gap, without excitons, local fields, phonons or spin–orbit coupling", "program": "our DFT code", "known_error": "We have no test on magnets or with 4f electrons held in the core, and in our tests on 54 other crystals with direct gaps over 1.2 eV, it missed the refractive index measured below the gap by 3% on average."}, "notes": ["The onsets share the error of HSE06's gap. In our one test on a magnet of a 4d or 5d metal HSE06's gap was about 2 eV wider than the measured one, and in 44 magnetic insulators of 3d metals it missed by 0.7 eV on average.", "The remaining notes are on the crystal's structure and ground state.", "Tm is calculated as trivalent, with its 4f electrons held in the core, so their moment and levels are left out. Its PAW file is pslibrary's, regenerated with an added f projector that was set by agreement with VASP.", "r²SCAN can choose the wrong magnetic order, or give one to a crystal that really has none."], "caution": "Some of these results are doubtful; see the notes after them.", "values": {"refractive_index_at_long_wavelengths": 2.27, "electronic_permittivity": 5.14, "refractive_index_at_589_nm": 2.42, "abbe_number": null, "onset_of_direct_absorption_at_1_per_μm_eV": 2.89, "onset_above_band_gap_eV": 0.71, "onset_of_direct_absorption_at_10_per_μm_eV": 2.98, "direct_absorption_at_589_nm_per_μm": 0, "efficiency_of_an_ideal_solar_cell_0.5_μm_thick_by_direct_absorption_percent": 6.0}, "structure": {"cell": {"a": 8.291}, "sites": [["Ba", "8c", 0.25, 0.25, 0.25], ["Tm", "4a", 0, 0, 0], ["Ru", "4b", 0.5, 0.5, 0.5], ["O", "24e", 0.2637, 0, 0]], "relaxed_in": "r²SCAN", "starting_structure": "a calculated one from the Materials Project"}, "ground_state": {"method": "r²SCAN", "program": "our DFT code", "energy_above_hull_meV_per_atom": 0, "magnetic_order_without_4f_moments": "antiferromagnetic"}, "notes_on_the_results": {"notes": ["Every transition is moved up by 1.24 eV, which makes the least direct gap 2.34 eV, as in HSE06. The band gap in HSE06 is 2.17 eV, and without phonons nothing is absorbed between the two.", "The transition across r²SCAN's least direct gap is weak: its Kane energy 2|p|²/m is 0.02 eV, as a mean over polarisations. That is summed over the 2 transitions within about 0.03 eV of the lowest. No transition at that point up to 3.0 eV higher has a mean Kane energy of 1 eV.", "Direct absorption that is under 1 per μm, but can still matter in a thick piece, begins at the least direct gap of 2.34 eV.", "The polarisations' onsets lie close together: their spread, from where one reaches 1 per μm to where all do, is 0.06 eV.", "Up to 9 eV, the mean ε₂, smoothed, has peaks of 5.6 at 3.1 eV, 6.7 at 4.4 eV, 4.5 at 6.7 eV and 7.2 at 8.7 eV.", "The mean index rises by 0.1897 from 656 to 486 nm, for an Abbe number of 7.5, which doesn't count, since the crystal absorbs at or near those wavelengths.", "Sunlight (AM1.5G) offers 11.1 mA/cm² above the band gap of 2.17 eV, of which a film 500 nm thick on a mirror, with no reflection at its front, absorbs 3.5 by direct transitions. With only the radiative loss of a perfect absorber with that gap, a film's efficiency would be 6.0%. That is as uncertain as the absorption near the edge.", "The shift exceeds the gap that it corrects, so the strength of the absorption near the edge is uncertain. Where that absorption is strong, the index is uncertain too, even at long wavelengths. In a magnet one shift for all transitions is crude, and those within an ion's own shell, which colour many such crystals, are missing. Its magnetic order, with its orbitals, has less symmetry than the given structure, and so adds to any difference between polarisations. Domains, or warmth, would average that part out. The 4f electrons of Tm are held in the core, so every transition from or to them is missing, and the real crystal can absorb light below these onsets.", "The order of its spins splits polarisations that the given structure makes alike, so the spread of the onsets is unsure, and the birefringence may owe something to that order.", "The remaining notes are on the crystal's structure and ground state.", "Without a U, the gap in r²SCAN of a compound with moments on an open d shell can be several times too narrow.", "The ground state leaves out spin–orbit coupling, which is strong on Ru, and can change or remove the moments, and with them the order and any gap."]}, "run_times": {"this_property": ["Our DFT code, HSE06 single point (20 atoms, 32 k-points, spin-polarised): 92 s on 16 vCPUs (AMD EPYC).", "Our DFT code, r²SCAN single point with independent-particle optics, 2 runs (20 atoms, 150 k-points, spin-polarised): 23 s (1 k-point for the optics, 67 empty bands) and 8.8 min (101 empty bands) on 16 vCPUs (AMD EPYC).", "Together these used 2.9 vCPU-hours."]}}